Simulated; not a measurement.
{"formula": "Rb2US4", "space_group": "I4/mmm", "property": "refractive index and optical absorption", "method": {"name": "r²SCAN+rVV10 by independent particles, moved to HSE06's gap, without excitons, local fields, phonons or spin–orbit coupling", "program": "dft", "known_error": "In our tests on 54 crystals with direct gaps over 1.2 eV, it missed the refractive index measured below the gap by 3% on average, while Abbe numbers were about a quarter too high, and absorption near the edge was often only half the measured."}, "notes": ["The onsets share the error of HSE06's gap. In our three tests on gaps that end in an empty f level, HSE06 without spin–orbit coupling lay 0 to 1.1 eV above the measured optical gap.", "Coordinates of k are in the reciprocal axes of the conventional cell.", "The remaining notes are on the crystal's structure and ground state.", "The ground state's two gaps alone don't show whether spin–orbit coupling has inverted the bands.", "With spin–orbit coupling a gap in r²SCAN+rVV10 is usually too narrow, unless the bands are inverted, so it needn't be nearer the real one than the gap without."], "caution": "Some of these results are doubtful; see the notes after them.", "structure": {"cell": {"a": 5.155, "c": 16.341}, "sites": [["Rb", "4e", 0, 0, 0.3542], ["U", "2a", 0, 0, 0], ["S", "4c", 0, 0.5, 0], ["S", "4e", 0, 0, 0.1498]], "relaxed_in": "r²SCAN+rVV10", "starting_structure": "a calculated one, made by putting other elements into a structure from the Materials Project or the Crystallography Open Database and relaxing it with the learned potential PET-OMat"}, "values": {"refractive_index_at_long_wavelengths": 2.57, "electronic_permittivity": 6.6, "refractive_index_at_589_nm": 2.05, "refractive_index_at_589_nm_by_polarisation": {"across c": 1.57, "along c": 3.01}, "birefringence_at_long_wavelengths": 0.238, "birefringence_at_589_nm": 1.438, "abbe_number": null, "onset_of_direct_absorption_at_1_per_μm_eV": 1.5, "onset_above_band_gap_eV": 0.12, "onset_of_direct_absorption_at_10_per_μm_eV": 1.6, "direct_absorption_at_589_nm_per_μm": 23, "efficiency_of_an_ideal_solar_cell_0.5_μm_thick_by_direct_absorption_percent": 29.0}, "ground_state": {"method": "r²SCAN+rVV10", "program": "dft", "energy_above_hull_meV_per_atom": 25, "magnetic_order": "none"}, "notes_on_the_results": {"notes": ["Every transition is moved up by 0.70 eV, which makes the least direct gap 1.38 eV, as in HSE06. That is also its band gap.", "The transition across r²SCAN+rVV10's least direct gap, at the zone-boundary point k = (0.5, 0.5, 0), is forbidden or nearly so: its Kane energy 2|p|²/m is under 0.01 eV. The first transition at that point whose mean Kane energy is 1 eV or more lies 0.20 eV higher.", "Some polarisation reaches 1 per μm at 1.49 eV, and at 1.78 eV all of them do, a spread of 0.29 eV. By axis, it is first reached at 1.49 eV across c and 1.78 eV along c.", "Up to 8 eV, the mean ε₂, smoothed by 0.1 eV, has peaks of 9.2 at 1.8 eV and 6.7 at 5.5 eV.", "Light of 589 nm lies above the direct gap, so the index there is the real part of a complex one, which we haven't tested and which can change fast with the wavelength. The mean index doesn't rise from 656 nm to 486, where it is 2.74 and 2.08, so it has no Abbe number.", "The mean indices, the absorption, its onsets and the efficiency are from n and k averaged over the three principal polarisations, whose permittivities are the eigenvalues of the complex tensor. The electronic permittivity is the mean of those eigenvalues in the static limit, and so needn't be the mean index squared. At 589 nm the three polarisations have indices of 1.57, 1.57 and 3.01, and coefficients 4πk/λ of 35, 35 and 0.66 per μm. Where the polarisations differ much, a real film or powder can be far from their mean, depending on its grains' size and orientation. Strong transitions at lower photon energies push at least one polarisation's ε₁ near or below zero there. Local fields and those transitions' lifetimes would move and weaken that resonance, so the values at this wavelength are only rough.", "Sunlight (AM1.5G) offers 33.8 mA/cm² above the band gap of 1.38 eV, of which a film 500 nm thick on a mirror, with no reflection at its front, absorbs 29.3. With only the radiative loss of a perfect absorber with that gap, a film's efficiency would be 29.0%. That is as uncertain as the absorption near the edge.", "The shift exceeds the gap that it corrects, so the strength of the absorption near the edge is uncertain. With an empty 5f shell, the real absorption can begin far under HSE06's gap. UO₃'s begins about 1 eV under it (Wei et al., Chem. Sci. 16, 6744, 2025), and uranyl salts absorb from 2.5 eV (Skrodzki et al., Sci. Rep. 8, 11629, 2018), though our HSE06 gives UO₂F₂ a gap of 5.0 eV. If p, d or f levels of uranium form a band edge, spin–orbit coupling mixes them, which can brighten a weak or forbidden transition, though not one that parity forbids, and can shrink the spread between polarisations. r²SCAN+rVV10 misplaces the f levels of uranium, so the transitions from or to them are unreliable.", "Spin–orbit coupling, which is left out, narrows the least direct gap by 0.40 eV, and may move the onsets by as much. A solar cell's efficiency could be far from this one.", "The remaining notes are on the crystal's structure and ground state.", "At its size, the gap in r²SCAN+rVV10 is typically 20 to 40% too narrow, by our tests, and can be under half the real one."]}, "run_times": {"this_property": ["HSE06 single point with band energies (7 atoms, 64 k-points, bands at 2 k-points): 25 s on 16 vCPUs (AMD EPYC).", "r²SCAN+rVV10 single point with independent-particle optics (7 atoms, 147 k-points, 79 bands, k·p interpolation between the k-points): 87 s on 4 vCPUs (Intel Xeon).", "r²SCAN+rVV10 single point with independent-particle optics (7 atoms, 147 k-points, 1 k-point for the optics, 24 empty bands): 28 s on 4 vCPUs (Intel Xeon).", "Together these used 14 vCPU-minutes."]}}